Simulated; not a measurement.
{"formula": "Ag2InGaS4", "space_group": "I-4", "property": "dielectric response", "method": {"name": "r²SCAN perturbation theory, at 0 K", "program": "dft", "known_error": "In our tests against measurements, in r²SCAN, electronic permittivities over 5, in transition metals' compounds, were typically 16% too high (12 crystals), and static ones under 20 in those compounds were 13% off (10, mostly measured at room temperature)."}, "notes": ["In our tests on crystals that have gaps under 1.5 eV and no Pb or Bi, the electronic permittivity was up to 40% off.", "The indices and the reflectance, at normal incidence, hold well below the gap and above the vibrations, and the polarisability is by Clausius and Mossotti's relation. A single permittivity is a mean over directions, and the single index and the reflectance follow from the mean electronic permittivity. The principal indices are listed lowest first, and the birefringence is their spread.", "Tensors have x along a and y in the plane of a and b, and a Born tensor is that of the atom at its site's listed position, with a row for each direction of the field. An element's sites are numbered in the structure's order.", "The listed frequencies are harmonic, at Γ and transverse, with each degenerate set given once. Stability away from Γ wasn't calculated.", "The static permittivity is for a cell that keeps its shape, so it leaves out any part from a piezoelectric strain.", "The remaining notes are on the crystal's structure and ground state.", "r²SCAN puts Cu's and Ag's filled d levels too high, so such a compound's gap is typically 0.6 to 1.1 eV too narrow, and can close."], "values": {"static_permittivity": 9.38, "electronic_permittivity": 6.4, "ionic_permittivity": 2.98, "refractive_index": 2.53, "principal_refractive_indices": [2.51, 2.54, 2.54], "birefringence": 0.031, "reflectance_below_the_gap": 0.188, "electronic_polarisability_Å3_per_formula_unit": 28.3, "static_permittivity_tensor": [[9.28, 0, 0], [0, 9.28, 0], [0, 0, 9.58]], "electronic_permittivity_tensor": [[6.45, 0, 0], [0, 6.45, 0], [0, 0, 6.3]], "born_charges_e": [{"site": "Ag1", "mean": 1.08, "tensor": [[1.11, -0.09, 0], [0.09, 1.11, 0], [0, 0, 1.03]]}, {"site": "Ag2", "mean": 1.1, "tensor": [[1.19, 0.03, 0], [-0.03, 1.19, 0], [0, 0, 0.92]]}, {"site": "In", "mean": 2.94, "tensor": [[2.85, -0.2, 0], [0.2, 2.85, 0], [0, 0, 3.11]]}, {"site": "Ga", "mean": 2.74, "tensor": [[2.7, 0.31, 0], [-0.31, 2.7, 0], [0, 0, 2.82]]}, {"site": "S", "mean": -1.97, "tensor": [[-1.76, 0.08, 0.09], [0.11, -2.17, -0.77], [0.11, -0.68, -1.97]]}], "infrared_active_frequencies_cm-1": [32, 55, 57, 83, 137, 163, 201, 215, 290, 312, 337, 343], "permittivity_that_each_adds": [0.01, 0.01, 0.01, 0.06, 0.27, 0.11, 0.61, 0.39, 0.87, 0.01, 0.35, 0.27], "other_optical_frequencies_cm-1": [237, 279, 343], "highest_polar_longitudinal_frequency_cm-1": 368}, "structure": {"cell": {"a": 5.824, "c": 10.872}, "sites": [["Ag", "2a", 0, 0, 0], ["Ag", "2c", 0, 0.5, 0.25], ["In", "2b", 0, 0, 0.5], ["Ga", "2d", 0, 0.5, 0.75], ["S", "8g", 0.2244, 0.2653, 0.6316]], "relaxed_in": "r²SCAN", "starting_structure": "a calculated one from the Materials Project"}, "ground_state": {"method": "r²SCAN", "program": "dft", "energy_above_hull_meV_per_atom": 0, "magnetic_order": "none"}, "notes_on_the_results": {"notes": ["Of the 2.98 that the ions add to the mean permittivity, 0.87 comes from the vibration at 290 cm⁻¹ (kinetic energy 70% S, 15% In and 14% Ga), 0.61 from that at 201 cm⁻¹ (79% S and 14% Ga) and 0.39 from that at 215 cm⁻¹ (84% S and 12% Ag). The lowest vibration that adds 0.1 or more is at 137 cm⁻¹ (35% Ga, 26% Ag, 21% In and 18% S), and adds 0.27. The polar vibrations' mean frequency, weighted by what each adds and taken over inverse squares, is 223 cm⁻¹. That leaves out those under 137 cm⁻¹, which together add only 0.09.", "The lowest optical vibration's kinetic energy is 80% Ag and 13% S, and the highest one's 100% S."]}, "run_times": {"this_property": ["r²SCAN DFPT Γ-point phonons, permittivity and Born charges with their ground state (8 atoms, 128 k-points, 224-point k-mesh for the field's response in a reduced basis): 6.4 min on 16 vCPUs (Intel Xeon)."]}}